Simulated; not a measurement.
{"title": "Infrared bands before and after a step. Cl* + H* → HCl(g), at neighbouring atoms of two dimers in one row (Ge–Cl and Ge–H) on Si(001)-2×1", "sort": "recombinative desorption", "process": "epitaxy on Si from the vapour, or its doping, pretreatment or contamination", "equation": "Cl* + H* → HCl(g)", "surface": "Si(001)-2×1: rows of dimers, eight to a cell. It is clean but for the reacting site. The site is neighbouring atoms of two dimers in one row (Ge and Ge), of which the first bears Cl and the second H. In the equation, * marks a group on the surface.", "series": [{"series": "recombinative desorption, as the reaction changes (crystal: Si; face: (001)-2×1; cover of the other sites: none; site: neighbouring atoms of two dimers in one row; site's atoms: Ge and Ge)", "what_changes": "the reaction", "here": "Cl* + H* → HCl(g), at neighbouring atoms of two dimers in one row (Ge–Cl and Ge–H)"}, {"series": "recombinative desorption, as the site's atoms change (reaction: Cl* + H* → HCl(g); crystal: Si; face: (001)-2×1; cover of the other sites: none; site: neighbouring atoms of two dimers in one row)", "what_changes": "the site's atoms", "here": "at neighbouring atoms of two dimers in one row (Ge–Cl and Ge–H)"}, {"series": "recombinative desorption, as the site changes (reaction: Cl* + H* → HCl(g); crystal: Si; face: (001)-2×1; cover of the other sites: none; site's atoms: Ge and Ge)", "what_changes": "the site", "here": "at neighbouring atoms of two dimers in one row (Ge–Cl and Ge–H)"}, {"series": "recombinative desorption, as the crystal changes (reaction: Cl* + H* → HCl(g); face: (001)-2×1; cover of the other sites: none; strain: that of growth on Si; at neighbouring atoms of two dimers in one row (Ge–Cl and Ge–H))", "what_changes": "the crystal", "here": "Si"}, {"series": "recombinative desorption, as the cover of the other sites changes (reaction: Cl* + H* → HCl(g); crystal: Si; face: (001)-2×1; at neighbouring atoms of two dimers in one row (Ge–Cl and Ge–H))", "what_changes": "the cover of the other sites", "here": "none"}], "method": {"structures": "The slab has 7 atomic layers, and was built at the bulk's r²SCAN+rVV10 lattice constants. Its lowest two layers are held, as is the underside's ending of H. The top's reconstruction and cover were chosen, and weren't tested against others. A learned potential (or in a few steps a rule) proposed the step's product, and r²SCAN+rVV10 in our DFT code relaxed it and the surface before the step. Lower forms may exist. The periodic cell is 15.37 by 15.37 Å at 90°, with about 10 Å of vacuum along z. For this record each method relaxed all but the 64 held atoms again, in that same cell, by our quasi-Newton optimiser on VASP's forces, to 0.015 eV/Å unless a doubt says otherwise.", "dft": "Plane-wave PAW DFT in VASP 6.6.1, with a cutoff of 520 eV, the single k-point (0.25, 0.25), Gaussian smearing of 0.02 eV, a dipole correction, and no spin unless a note says so. A value is r²SCAN+rVV10's unless it names another method.", "vibrations": "Each method's force constants are from central differences of its forces, at ±0.03 Å, or ±0.015 Å for an H on C, N, O, F or another H. Only the atoms whose positions are listed move: the added and the reacting groups, some other groups whose bond to H the step stretches, shortens or turns, and some of the atoms that hold them. The others are held in place, and atoms that a translation of the slab relates share their constants.", "bands": "A band gathers nearby modes with one assignment, and gives their summed intensity and their mean wavenumber, weighted by the intensities of r²SCAN+rVV10's modes. Another method's modes, and those with every moving H replaced by D, are matched by overlap, and left out where that is poor. Modes under 300 cm⁻¹ aren't given, nor the slab's own, nor most that are dark because like groups move out of phase. A band's coupling is the kinetic energy that the held neighbours would have as free masses, as a share of its own. It's stated from 4%, where the band is less sure, and the band is left out from 8%, or from 30% for a ligand's own motion. Some that are given still lie among the slab's own phonons, and would mix with them.", "assignments": "Our code makes the assignments, by each bond's share of the potential energy and the bends' kinetic energies. Shares are rough for bends, and for bonds in a ring or a bridge, so a name with a share under half is unsure too. “On” lists a group's bonded neighbours, and a dash says nothing of a bond's order. A force constant is the Cartesian one between the bond's two atoms, along the bond, and not a valence one.", "intensities": "An intensity is the usual double-harmonic one, per mole of cells, for only the named directions of the field. The normal one is from the slope of the whole cell's dipole, so it includes the slab's screening, and is that for a field in the vacuum. That slope is found from the forces in fields of ±0.1 V/Å. The in-plane one sums both directions, from PBEsol's Born charges by perturbation theory, with no dipole correction. These are rough on so few k-points, and what their sum misses zero by is taken off the slab's own heavy atoms. ", "anharmonicity": "“With anharmonicity” is an estimate for stretches of H, which takes each bond as a Morse oscillator whose exponent is from DFT's forces at ±0.06 Å, with one exponent for all of a carbon's H. It's rough for hydrogen-bonded groups."}, "known_errors": ["Against 31 measured bands of groups on semiconductors, r²SCAN+rVV10's wavenumbers (with anharmonicity for stretches of H, and otherwise harmonic) are a median 0.6% off, or 12 cm⁻¹, with 12 too high. 30 are within 6%, and the worst is 7% off. Of 23 differences of 20 cm⁻¹ or more between like bands, 23 have the right sign, and their median error is 30%. That passed our marks, which were a median of 2.5%, nine in ten within 6%, four signs in five, and differences to 50%.", "Intensities weren't checked on surfaces. In 21 measured bands of 8 small gases, r²SCAN+rVV10's are a median 18% off, and lie between 0.7 and 1.6 times the measured ones, which are themselves unsure by 10 to 20%.", "On 10 structures, letting one more shell of atoms move moved the bands above 1200 cm⁻¹ by a median of under 0.1% (at most 0.9%), and moved or split the lower ones by a median 0.7% (at most 7.4%). The former's intensities of over 10 km/mol changed by a median of under 1% (at most 87%).", "On 10 structures, a cutoff of 800 eV with finer grids (or on a metal a finer k-mesh and semicore shells) moved the bands above 1200 cm⁻¹ by a median 0.4% (at most 0.9%), and moved or split the lower ones by a median 0.2% (at most 2.1%). The former's intensities of over 10 km/mol changed by a median 3% (at most 25%).", "Wavenumbers are unscaled, and are for this one structure at rest, with its periodic images moving in phase. Overtones, Fermi resonances, line widths, temperature, other conformers and sites, and coupling to groups that are held are all left out."], "before_the_step": {"moving_atoms": "Ge₂HCl", "modes_given": "4 of 12", "bands": [{"assignment": "Ge–H stretch of GeH on three Si", "at": "Ge15", "modes": 1, "harmonic_per_cm": {"r²SCAN+rVV10": 2107, "rev-vdW-DF2": 2012, "PBEsol": 2038}, "with_anharmonicity_per_cm": 2026, "harmonic_with_D_per_cm": 1500, "normal_intensity_km_per_mol": {"r²SCAN+rVV10": 14, "rev-vdW-DF2": 14, "PBEsol": 11}, "in_plane_intensity_km_per_mol": {"PBEsol": 9.5}, "bond_Å": {"r²SCAN+rVV10": 1.531, "rev-vdW-DF2": 1.546, "PBEsol": 1.54}, "force_constant_eV_per_Å2": 15.7}, {"assignment": "bend of GeH on three Si", "at": "Ge15", "modes": 2, "harmonic_per_cm": {"r²SCAN+rVV10": 555, "rev-vdW-DF2": 528, "PBEsol": 530}, "range_per_cm": [542, 557], "harmonic_with_D_per_cm": 395, "normal_intensity_km_per_mol": {"r²SCAN+rVV10": 0.0, "rev-vdW-DF2": 0.0, "PBEsol": 0.0}, "in_plane_intensity_km_per_mol": {"PBEsol": 760}}, {"assignment": "Ge–Cl stretch of Cl on Ge", "at": "Cl146", "modes": 1, "harmonic_per_cm": {"r²SCAN+rVV10": 371, "rev-vdW-DF2": 350, "PBEsol": 364}, "harmonic_with_D_per_cm": 371, "normal_intensity_km_per_mol": {"r²SCAN+rVV10": 16, "rev-vdW-DF2": 15, "PBEsol": 15}, "in_plane_intensity_km_per_mol": {"PBEsol": 25}, "bond_Å": {"r²SCAN+rVV10": 2.202, "rev-vdW-DF2": 2.225, "PBEsol": 2.203}, "force_constant_eV_per_Å2": 10.7}], "agreement": "rev-vdW-DF2's wavenumbers lie a mean 5.0% below r²SCAN+rVV10's, and it agrees on the order of 1 of 1 pair of bands 20 to 200 cm⁻¹ apart. PBEsol's wavenumbers lie a mean 3.2% below r²SCAN+rVV10's, and it agrees on the order of 1 of 1 pair of bands 20 to 200 cm⁻¹ apart.", "positions_Å": "Ge11 8.48 7.65 13.74; Ge15 8.37 11.53 13.74; H145 8.02 11.58 15.23; Cl146 7.47 7.72 15.69"}, "difference_spectrum": {"about": "r²SCAN+rVV10's harmonic spectrum of the moving groups alone, after the step less before, for a field along the normal, with Gaussian lines 20 cm⁻¹ wide at half height. These are its largest peaks above 950 cm⁻¹ that come from the bands given, each as the km/mol of one line of the same height. A band that only shifts makes a loss beside a gain, though one of the two can be too low or too weak to be listed. Gases aren't included. Nor are any groups that were held, whose intensities can change by as much or more, as an adsorbate screens or turns them.", "peaks": [{"per_cm": 2107, "loss": 14, "mostly": "Ge–H stretch of GeH on three Si"}]}, "notes": ["No bands were calculated after the step, where the reacting site has only bare atoms."], "run_times": ["r²SCAN+rVV10 relaxation in VASP, after a rough warm-up in PBEsol (146 atoms): 725 s on 32 vCPUs (AMD EPYC).", "r²SCAN+rVV10 force constants and dipole derivatives by finite differences in VASP, after a rough warm-up in PBEsol (146 atoms): 6,622 s on 32 vCPUs (AMD EPYC).", "r²SCAN+rVV10 forces in two fields along the normal in VASP, after a rough warm-up in PBEsol (146 atoms): 940 s on 32 vCPUs (Intel Xeon).", "rev-vdW-DF2 relaxation in VASP, after a rough warm-up in PBEsol (146 atoms): 2,001 s on 16 vCPUs (AMD EPYC).", "rev-vdW-DF2 force constants and dipole derivatives by finite differences in VASP, after a rough warm-up in PBEsol (146 atoms): 9,819 s on 16 vCPUs (AMD EPYC).", "rev-vdW-DF2 forces in two fields along the normal in VASP, after a rough warm-up in PBEsol (146 atoms): 1,319 s on 16 vCPUs (AMD EPYC).", "PBEsol relaxation in VASP, after a rough warm-up in PBEsol (146 atoms): 650 s on 16 vCPUs (AMD EPYC).", "PBEsol force constants and dipole derivatives by finite differences in VASP, after a rough warm-up in PBEsol (146 atoms): 6,229 s on 16 vCPUs (AMD EPYC).", "PBEsol Born charges by perturbation theory in VASP, after a rough warm-up in PBEsol (146 atoms): 2,564 s on 16 vCPUs (Intel Xeon).", "PBEsol forces in two fields along the normal in VASP, after a rough warm-up in PBEsol (146 atoms): 867 s on 16 vCPUs (AMD EPYC)."]}